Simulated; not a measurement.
{"step": "O2* → 2 O*", "covered_by": "hfac*, 2 in the cell, or 1.3 a nm²", "abbreviations": {"hfac": "hexafluoroacetylacetonate, C5HO2F6"}, "face": "Ru(0001)", "about": "Part of a network of reactions for the thermal atomic layer deposition of Ru on itself. The slab was cut from the crystal at rev-vdW-DF2's lattice (a = 2.711, c = 4.276 Å), and is 6.4 Å thick, with its lowest 50% of atoms held. In rev-vdW-DF2's tests of this slab with Cl, CO and an adatom, a finer k-mesh than the energies' moved an energy of adsorption by up to 0.01 eV (0.5%), a wider cell (where the site was the same) by 0.01 eV (0.6%), and more held layers by 0.07 eV (3.3%), where the percentages are of those energies' mean size.", "method": "Plane-wave PAW DFT in our DFT code. rev-vdW-DF2 made the structures and vibrations, from starts that learned potentials proposed, and r²SCAN+rVV10, optB88-vdW and RPBE are single points on those structures. optB88-vdW is close kin to rev-vdW-DF2, so their agreement shows little. RPBE has no dispersion, so it binds large fragments too weakly, to the slab and to each other. A star marks what is adsorbed. Energies are electronic, with no zero-point energy unless they say so. PET-MAD ran with D3 dispersion. The slab is Ru100, with its lowest 50 atoms held, in a cell of 1.59 nm² by 25 Å, with a dipole correction. Its k-mesh is 2×2 shifted for structures and 3×3 shifted for energies, which are extrapolated from a Gaussian smearing of 0.2 eV. Each energy had a search for lower electronic states. rev-vdW-DF2's also tested for a magnet, and the other methods have spin only where it found one. In a bond or a structure the slab's atoms are marked (s) and the layer's (l), and z is from the slab's highest atom under the layer alone. Atoms count as bonded within 1.22 times the sum of their covalent radii plus 0.1 Å, and hollows of different stacking aren't told apart. Wavenumbers are with the slab held still, so by the reduced mass the stretch of a bond to one of its atoms is too low, by up to about half where that atom is much the lighter. The layer is held still too, so the stretch of a heavy atom's bond to one of its light atoms can be several times too low. The layer's copies are spectators, and whatever the equation names is added to them. Every structure has that same count, which stay whole on the slab but are arranged anew, and its energy is taken against the layer alone, as its own search arranged it, which needn't be the lowest way. What is added can squeeze the spectators into the rest of a small cell, which can cost more than on a wide face at this coverage. Only a metal atom that is added, bare or in a complex, may bond to spectators, and not if one of its ligands is their like. Any other bond to one counts as another species, and so as another step. Whether such a layer would form, or last at a process's temperature, isn't tested here. Each reactant and product is at its lowest found, in a cell of its own with the whole layer. But O2* was sought by landing the free molecule, so a lower form may lie behind a barrier. A path may pass through such a form, and the values still count from the given one.", "the_layer_alone_in_rev-vdW-DF2": {"copies_by_their_bonds": {"C to 1 Ru (×2); C to 2 Ru; O to 2 Ru (×2)": 2}}, "search": "The learned potential PET-MAD began 18 scans and 40 guesses with the bonds half made, tried tops in 112 further arrangements of the spectators, and refined the lowest. DFT tried 3 of its lowest paths, and a lower one may exist. Moves between sites, of the spectators too, are taken to be faster than the step.", "known_errors": ["Against 15 barriers of small molecules on Ru, Rh, Ir and NiAl, derived from measurements (three are those of functionals that match molecular beams, one of them RPBE), the mean absolute error was 0.41 eV (46% of the mean size) in rev-vdW-DF2, 0.50 (55%) in r²SCAN+rVV10, 0.35 (39%) in optB88-vdW and 0.16 (18%) in RPBE. On average rev-vdW-DF2 put the 7 from the gas 0.56 eV (77%) too low, the 5 splittings on the surface 0.29 eV (31%) too low and the 3 recombinations 0.28 eV (22%) too high. In rev-vdW-DF2, 29 differences between them of over 0.2 eV (0.87 on average) were 58% off, and 86% had the right sign. So rev-vdW-DF2 missed our pass mark (0.2 eV and 25%, with differences under 50% off and 85% right in sign). RPBE met it. Trends between faces are barely tested. No measured case had a halogen, a precursor or a large ligand, or was on Mo or a silicide.", "That check is of clean faces. Among spectators only two values were checked, water's binding among O on Ru and CO's barrier to burning among O on Rh (with 0.44 of a layer, against the measured 0.5), and the mean absolute error was 0.18 eV (20% of the mean size) in rev-vdW-DF2, 0.33 (37%) in r²SCAN+rVV10, 0.18 (21%) in optB88-vdW and 0.27 (30%) in RPBE. These are too few for a pass.", "A lower arrangement may exist. A fragment that is no step's reactant has seldom had such a start.", "Of 161 random states and tops on covered faces, a search twice as long from another seed found one lower by over 0.1 eV for 29 (18%), by 1.12 eV at most, and only a higher one for 25. It found one for 1 of the 2 that had none.", "In 14 random cases with no spin in the narrower cells, VASP's r²SCAN+rVV10 gave the saddles' heights over their two ends within 0.008 eV of this program's on average (1.0% of their mean size), and 0.04 eV at worst."], "outcome": "In DFT a rough band between a minimum of the reactants and one of the products showed no saddle above both, so the top is the highest minimum on it.", "top_above_the_reactants_eV": {"covered": {"rev-vdW-DF2": 0.0, "r²SCAN+rVV10": 0.0, "optB88-vdW": 0.0, "RPBE": -0.01, "range": "0.01 eV, of values near zero (0.00 eV without RPBE)"}}, "top_above_the_free_molecule_eV": {"covered": {"rev-vdW-DF2": -2.22, "r²SCAN+rVV10": -2.17, "optB88-vdW": -2.27, "RPBE": -1.35, "range": "0.92 eV, 46% of their mean size (0.10 eV without RPBE)", "signs": "agree"}}, "top_above_the_products_eV": {"covered": {"rev-vdW-DF2": 4.04, "r²SCAN+rVV10": 4.34, "optB88-vdW": 4.02, "RPBE": 3.87, "range": "0.47 eV, 12% of their mean size (0.32 eV without RPBE)"}}, "reaction_energy_eV": {"covered": {"rev-vdW-DF2": -4.04, "r²SCAN+rVV10": -4.34, "optB88-vdW": -4.02, "RPBE": -3.88, "range": "0.46 eV, 11% of their mean size (0.32 eV without RPBE)", "signs": "agree"}}, "rates": {"about": "By transition-state theory, at kT/h over the highest in free energy of the top and the two sides, with no tunnelling, diffusion or count of equivalent paths. Where two fragments meet, a constant is per site, and is to be multiplied by both coverages. The adsorbate's atoms vibrate harmonically on a rigid slab, with imaginary modes and those under 50 cm⁻¹ raised to that, which understates the entropy of what is loosely bound. They leave out the layer's own vibrations and the entropy of its arrangements.", "°C": [200, 300, 400], "forward": {"rev-vdW-DF2_zero_point_change_to_the_top_eV": 0.0, "rev-vdW-DF2_prefactor_over_the_top_at_300_°C_per_s": "1.1e+13", "log10_rate_constant_per_s": {"rev-vdW-DF2": [12.9, 13.0, 13.1], "r²SCAN+rVV10": [12.9, 13.0, 13.1], "optB88-vdW": [12.9, 13.0, 13.1], "RPBE": [13.0, 13.1, 13.1], "range": [0.1, 0.1, 0.0], "range_without_RPBE": [0.0, 0.0, 0.0]}}, "backward": {"rev-vdW-DF2_zero_point_change_to_the_top_eV": -0.04, "rev-vdW-DF2_prefactor_over_the_top_at_300_°C_per_s": "5.5e+13", "log10_rate_constant_per_s": {"rev-vdW-DF2": [-29.0, -21.5, -16.1], "r²SCAN+rVV10": [-32.3, -24.1, -18.4], "optB88-vdW": [-28.8, -21.3, -16.0], "RPBE": [-27.3, -20.1, -14.9], "range": [5.0, 4.0, 3.5], "range_without_RPBE": [3.5, 2.8, 2.4]}}, "from_the_gas": {"about": "Of an ideal gas that is trapped at every collision, and then either leaves or takes this step, on 15 sites a nm². It assumes a free way to where the path begins, which may be a ready hole in the layer, so the real chance may be orders of magnitude lower.", "collisions_per_site_and_s_at_10_Pa": [14000.0, 13000.0, 12000.0], "log10_chance_per_collision_if_the_way_in_is_free": {"rev-vdW-DF2": [0.0, 0.0, 0.0], "r²SCAN+rVV10": [0.0, 0.0, 0.0], "optB88-vdW": [0.0, 0.0, 0.0], "RPBE": [0.0, 0.0, 0.0], "range": [0.0, 0.0, 0.0], "range_without_RPBE": [0.0, 0.0, 0.0]}}}, "in_rev-vdW-DF2": {"apart": {"O2*": "O to 1 Ru; O to 2 Ru", "O*": "O to 3 Ru"}, "along_the_path": {"before": {"eV_against_the_top_on_the_structures_mesh": 0.0, "parting_O1–O2_Å": 1.49, "bonded": "O to 1 Ru; O to 2 Ru"}, "top": {"eV_against_the_top_on_the_structures_mesh": 0.0, "parting_O1–O2_Å": 1.49, "bonded": "O to 1 Ru; O to 2 Ru"}, "after": {"eV_against_the_top_on_the_structures_mesh": -2.69, "parting_O1–O2_Å": 2.85, "bonded": "O to 3 Ru (×2)"}}, "at_the_top": {"bonds_to_the_slab_Å": {"O1–Ru(s)": [1.95], "O2–Ru(s)": [2.1, 2.11]}, "own_bonds_Å": {"O1–O2": 1.49}, "bader_charge_e": -0.87, "bader_charges_e": {"O1": -0.4, "O2": -0.47}, "work_function_eV": {"the_layer_alone": 5.59, "with_it": 5.68}, "wavenumbers_cm-1": "138 211 256 327 444 566", "to_the_nearest_spectators_Å": ["O1–F(l) 2.88", "O1–O(l) 3.08"], "structure_Å": "O1 0.00 0.00 1.75; O2 -0.04 -1.47 1.54; Ru(s) -0.02 0.68 -0.07; Ru(s) -1.39 -1.68 -0.07; Ru(s) 1.31 -1.69 -0.05; F(l) 2.42 1.36 2.53; O(l) -2.36 1.97 1.66"}}, "notes": ["On the clean face's lowest proposed path DFT found no saddle, as it only falls towards the products, so there is no top to compare.", "Some of the clean face's values are from a cell of another width."], "doubts": ["The barrier to getting through the layer from the gas has no estimate here, and may be what limits this step.", "Some of these results are doubtful; see the notes after them."], "notes_on_the_results": {"doubts": ["In rev-vdW-DF2 3 of 4 starts of O2* didn't stay as they were. The lowest of those became 2 O*, 2.92 eV below the given state, which may be short-lived.", "On PET-MAD 6 of 56 starts of O2* broke up, so it may split where it reaches the slab, as most of those starts put it in a ready hole in the layer. Its state is only the lowest that stayed whole."]}, "run_times": ["a search for a fragment's layers with the learned potential PET-MAD (212 atoms): 6,185 s on 16 vCPUs (AMD EPYC).", "anneals by molecular dynamics, and relaxations with a learned potential, and not DFT (128 atoms): 89 s on one shared H100.", "relaxations with a learned potential, and not DFT (128 atoms): 2 s on one shared H100.", "rev-vdW-DF2 relaxation of a slab in our DFT code, 4 runs (128 atoms): 179 to 399 s each on 16 vCPUs (AMD EPYC, Intel Xeon).", "a run of our DFT code that needed more memory, 2 runs (128 to 130 atoms): 363 to 796 s each on 16 vCPUs (AMD EPYC).", "rev-vdW-DF2 single point on a slab in our DFT code, with a search for lower electronic states, 2 runs (128 to 130 atoms): 416 to 447 s each on 32 vCPUs (AMD EPYC).", "a search for a fragment's poses with the learned potential PET-MAD (102 atoms): 189 s on 16 vCPUs (AMD EPYC).", "a search for a step's saddles with the learned potential PET-MAD, 2 runs (102 to 130 atoms): 743 to 1,556 s each on 16 vCPUs (AMD EPYC).", "a search for a fragment's poses among spectators with the learned potential PET-MAD (130 atoms): 308 s on 16 vCPUs (AMD EPYC).", "rev-vdW-DF2 search for a saddle and its ends in our DFT code, with the learned potential PET-MAD choosing the steps (130 atoms): 4,589 s on 16 vCPUs (AMD EPYC).", "rev-vdW-DF2 single point on a slab in our DFT code, with a search for lower electronic states, 2 runs (128 atoms): 69 to 893 s each on 16 vCPUs (AMD EPYC).", "r²SCAN+rVV10 single point on a slab in our DFT code, with a search for lower electronic states, 2 runs (128 to 130 atoms): 574 to 630 s each on 16 vCPUs (Intel Xeon).", "optB88-vdW single point on a slab in our DFT code, with a search for lower electronic states, 2 runs (128 to 130 atoms): 141 to 196 s each on 16 vCPUs (AMD EPYC, Intel Xeon).", "RPBE single point on a slab in our DFT code, with a search for lower electronic states, 2 runs (128 to 130 atoms): 119 to 123 s each on 16 vCPUs (AMD EPYC).", "rev-vdW-DF2 force constants of an adsorbate by finite differences in our DFT code (130 atoms): 427 s on 16 vCPUs (AMD EPYC)."]}